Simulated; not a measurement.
{"formula": "C10H17ON", "space_group": "P1", "property": "refractive index and optical absorption", "method": {"name": "r²SCAN+rVV10 by independent particles, moved to HSE06's gap, without excitons, local fields, phonons or spin–orbit coupling", "program": "dft", "known_error": "In our tests on three crystals of molecules or rare-gas atoms the refractive index was 6 to 9% too high, partly because their relaxed cells are denser than the measured ones."}, "notes": ["Local fields, which are strong in a molecule or a molecular ion, would lower the index most along its bonds, and can halve the birefringence, though they hardly changed a carbonate's.", "The onsets rest on HSE06's gap, which is too narrow in such crystals, and leave out excitons, which lower a real edge and so take back much of that error, or reverse it. In our two tests, that gap lay 0.3 and 0.4 eV above the measured edge of absorption.", "Coordinates of k are in the reciprocal axes of the conventional cell.", "The remaining notes are on the crystal's structure and ground state.", "In a crystal of molecules, the gap in r²SCAN+rVV10 was typically 35 to 45% narrower than by G₀W₀ in our tests."], "values": {"refractive_index_at_long_wavelengths": 1.59, "electronic_permittivity": 2.54, "refractive_index_at_589_nm": 1.61, "refractive_index_at_589_nm_by_polarisation": {"at 46° from a": 1.57, "at 54° from b": 1.58, "at 43° from c": 1.67}, "birefringence_at_long_wavelengths": 0.095, "birefringence_at_589_nm": 0.1, "abbe_number": 67, "onset_of_direct_absorption_at_1_per_μm_eV": 7.01, "onset_above_band_gap_eV": 0.06, "onset_of_direct_absorption_at_10_per_μm_eV": 8.14, "direct_absorption_at_589_nm_per_μm": 0, "efficiency_of_an_ideal_solar_cell_0.5_μm_thick_by_direct_absorption_percent": 0.0}, "structure": {"cell": {"a": 5.841, "b": 6.047, "c": 7.329, "alpha": 108.19, "beta": 103.07, "gamma": 100.42}, "sites": [["C", "1a", 0, 0, 0], ["C", "1a", 0.0133, 0.1849, 0.7528], ["C", "1a", 0.4208, 0.564, 0.3239], ["C", "1a", 0.4975, 0.6795, 0.766], ["C", "1a", 0.5485, 0.8184, 0.4796], ["C", "1a", 0.6763, 0.8051, 0.6831], ["C", "1a", 0.7004, 0.2214, 0.9449], ["C", "1a", 0.734, 0.9487, 0.404], ["C", "1a", 0.8425, 0.0551, 0.8438], ["C", "1a", 0.8728, 0.2, 0.5572], ["H", "1a", 0.1132, 0.3651, 0.8646], ["H", "1a", 0.1472, 0.0849, 0.7215], ["H", "1a", 0.2876, 0.9509, 0.379], ["H", "1a", 0.2669, 0.4779, 0.3614], ["H", "1a", 0.3512, 0.5749, 0.1764], ["H", "1a", 0.3452, 0.7602, 0.7712], ["H", "1a", 0.423, 0.488, 0.6719], ["H", "1a", 0.5453, 0.449, 0.3122], ["H", "1a", 0.5871, 0.6913, 0.9181], ["H", "1a", 0.5805, 0.2631, 0.8313], ["H", "1a", 0.5881, 0.1354, 1.0173], ["H", "1a", 0.6353, 0.9576, 0.2616], ["H", "1a", 0.7439, 0.3079, 0.5838], ["H", "1a", 0.8027, 0.6953, 0.6492], ["H", "1a", 0.8275, 0.3892, 0.0585], ["H", "1a", 0.8621, 0.8411, 0.3711], ["H", "1a", 1.0011, 0.2915, 0.4985], ["O", "1a", 0.3706, 0.9497, 0.5098], ["N", "1a", 0.1263, 0.9543, 0.1206]], "relaxed_in": "r²SCAN+rVV10", "starting_structure": "a measured one from the Crystallography Open Database"}, "ground_state": {"method": "r²SCAN+rVV10", "program": "dft", "energy_above_hull_meV_per_atom": 109, "magnetic_order": "none"}, "notes_on_the_results": {"notes": ["Every transition is moved up by 1.27 eV, which makes the least direct gap 6.96 eV, as in HSE06. That is also its band gap, to within 0.02 eV.", "The transition across r²SCAN+rVV10's least direct gap, at a point near k = (0.03, 0.17, −0.16), is weak: its Kane energy 2|p|²/m is 0.14 eV, as a mean over polarisations. The first transition at that point whose mean Kane energy is 1 eV or more lies 2.60 eV higher.", "Some polarisation reaches 1 per μm at 6.97 eV, and at 7.21 eV all of them do, a spread of 0.24 eV. The first polarisation lies at 59° from a and the last at 44° from a, 76° apart.", "Up to 14 eV, the mean ε₂, smoothed by 0.1 eV, has peaks of 0.20 at 7.2 eV, 1.2 at 8.5 eV, 2.4 at 9.7 eV and 3.3 at 12.9 eV.", "The remaining notes are on the crystal's structure and ground state.", "Its volume ends 9% smaller than in the measured structure from which it began. The calculation leaves out thermal and zero-point expansion."]}, "run_times": {"this_property": ["HSE06 single point with band energies (29 atoms, 36 k-points, bands at 11 k-points): 21 s on 16 vCPUs (AMD EPYC).", "r²SCAN+rVV10 single point with independent-particle optics (29 atoms, 80 k-points, 20-point k-mesh for the optics, 100 bands, k·p interpolation between the k-points): 18 s on 16 vCPUs (AMD EPYC).", "r²SCAN+rVV10 single point with independent-particle optics (29 atoms, 80 k-points, 1 k-point for the optics, 47 empty bands): 18 s on 16 vCPUs (AMD EPYC).", "Together these used 15 vCPU-minutes."]}}